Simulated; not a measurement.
{"series": "on bare β-Si₃N₄(0001): SiH₂L₂ dissociates at its bond to L", "what_changes": "the ligand L", "about": "These values are gathered from the members' own records, and the series may have further members that aren't given here. A pair of members is compared in the methods that have both. The methods disagree on it if two put it in opposite orders, each by more than any stated margin, and it's otherwise too close to tell if one is within that margin. Signs are counted likewise. A percentage is null where the mean size is within the margin. Agreement between methods doesn't show that they're right.", "quantities": [{"quantity": "the adsorption energy, in eV", "methods_and_checks": ["Plane-wave PAW DFT on slabs in VASP 6.6.1, with no zero-point terms. A learned potential proposed the structures, r²SCAN+rVV10 converged them, and any other method is a single point on those. This sort of step missed our check against measurements. Against 2 measured activation energies of water's and methanol's sticking on Si(001), with zero-point terms added, r²SCAN+rVV10 was off by 0.45 eV on average (123% of their mean size), and too low in each. On the same structures the error was 0.27 eV (74%) in HSE06-D3(BJ), 0.33 eV (92%) in rev-vdW-DF2, 0.15 eV (40%) in RPBE. An apparent activation energy of sticking is only a rough measure of the saddle's energy from the gas. No precursor was checked. These checks, and any counts of repeated searches, are from calculations in our DFT code, another code. On our DFT code's structures for 81 cases, VASP's barriers and energies differed from that code's by a mean 0.016 eV in r²SCAN+rVV10 (1.4% of their mean size), by 0.009 eV or less in HSE06-D3(BJ) and RPBE (under 1%), and by 0.031 eV in rev-vdW-DF2 (3%). In the 38 quickest of 64 cases that were repeated whole, r²SCAN+rVV10's values differed by a median 0.013 eV (1%). But three of those searches ended with another path or site, and had values up to fourfold, or 1.5 eV, apart. RPBE has no dispersion term, so can put a state that dispersion binds, as it does a large adsorbed molecule, far too high. The methods' agreement is therefore also counted without it."], "members": [{"member": "Cl", "note": "In its adsorbed state a bond of the gas is already over 20% longer.", "r²SCAN+rVV10": -3.51, "HSE06-D3(BJ)": -3.75, "rev-vdW-DF2": -3.28, "RPBE": -1.92}, {"member": "NEt₂", "note": "Its own record lists a doubt. Its adsorbed state lies past the path's highest saddle, and isn't the one in which the gas first binds. In its adsorbed state a bond of the gas is already over 20% longer.", "r²SCAN+rVV10": -4.59, "HSE06-D3(BJ)": -4.91, "rev-vdW-DF2": -4.22, "RPBE": -1.74}], "agreement": {"margin": 0.03, "all methods but RPBE": {"on_each_member's_sign": {"agree": 2, "disagree": 0}, "on_each_pair's_order": {"agree": 1, "disagree": 0}}, "all methods": {"on_each_member's_sign": {"agree": 2, "disagree": 0}, "on_each_pair's_order": {"agree": 0, "disagree": 1}}, "HSE06-D3(BJ) against r²SCAN+rVV10": {"on_each_member's_sign": {"agree": 2, "disagree": 0}, "on_each_pair's_order": {"agree": 1, "disagree": 0}, "mean_difference": -0.28, "mean_absolute_difference_as_percent_of_the_mean_size": 6.9, "mean_absolute_difference_in_changes_between_members_as_percent_of_their_mean_size": 7.4}, "rev-vdW-DF2 against r²SCAN+rVV10": {"on_each_member's_sign": {"agree": 2, "disagree": 0}, "on_each_pair's_order": {"agree": 1, "disagree": 0}, "mean_difference": 0.3, "mean_absolute_difference_as_percent_of_the_mean_size": 7.4, "mean_absolute_difference_in_changes_between_members_as_percent_of_their_mean_size": 13.0}, "RPBE against r²SCAN+rVV10": {"on_each_member's_sign": {"agree": 2, "disagree": 0}, "on_each_pair's_order": {"agree": 0, "disagree": 1}, "mean_difference": 2.22, "mean_absolute_difference_as_percent_of_the_mean_size": 54.8, "mean_absolute_difference_in_changes_between_members_as_percent_of_their_mean_size": 116.7}}}, {"quantity": "the reaction energy, in eV", "methods_and_checks": ["Plane-wave PAW DFT on slabs in VASP 6.6.1, with no zero-point terms. A learned potential proposed the structures, r²SCAN+rVV10 converged them, and any other method is a single point on those. This sort of step missed our check against measurements. Against 2 measured activation energies of water's and methanol's sticking on Si(001), with zero-point terms added, r²SCAN+rVV10 was off by 0.45 eV on average (123% of their mean size), and too low in each. On the same structures the error was 0.27 eV (74%) in HSE06-D3(BJ), 0.33 eV (92%) in rev-vdW-DF2, 0.15 eV (40%) in RPBE. An apparent activation energy of sticking is only a rough measure of the saddle's energy from the gas. No precursor was checked. These checks, and any counts of repeated searches, are from calculations in our DFT code, another code. On our DFT code's structures for 81 cases, VASP's barriers and energies differed from that code's by a mean 0.016 eV in r²SCAN+rVV10 (1.4% of their mean size), by 0.009 eV or less in HSE06-D3(BJ) and RPBE (under 1%), and by 0.031 eV in rev-vdW-DF2 (3%). In the 38 quickest of 64 cases that were repeated whole, r²SCAN+rVV10's values differed by a median 0.013 eV (1%). But three of those searches ended with another path or site, and had values up to fourfold, or 1.5 eV, apart. RPBE has no dispersion term, so can put a state that dispersion binds, as it does a large adsorbed molecule, far too high. The methods' agreement is therefore also counted without it."], "members": [{"member": "Cl", "note": "In its adsorbed state a bond of the gas is already over 20% longer.", "r²SCAN+rVV10": -4.04, "HSE06-D3(BJ)": -4.3, "rev-vdW-DF2": -3.77, "RPBE": -2.46}, {"member": "NEt₂", "note": "Its own record lists a doubt. In its adsorbed state a bond of the gas is already over 20% longer.", "r²SCAN+rVV10": -4.77, "HSE06-D3(BJ)": -4.99, "rev-vdW-DF2": -4.46, "RPBE": -2.0}], "agreement": {"margin": 0.03, "all methods but RPBE": {"on_each_member's_sign": {"agree": 2, "disagree": 0}, "on_each_pair's_order": {"agree": 1, "disagree": 0}}, "all methods": {"on_each_member's_sign": {"agree": 2, "disagree": 0}, "on_each_pair's_order": {"agree": 0, "disagree": 1}}, "HSE06-D3(BJ) against r²SCAN+rVV10": {"on_each_member's_sign": {"agree": 2, "disagree": 0}, "on_each_pair's_order": {"agree": 1, "disagree": 0}, "mean_difference": -0.24, "mean_absolute_difference_as_percent_of_the_mean_size": 5.4, "mean_absolute_difference_in_changes_between_members_as_percent_of_their_mean_size": 5.5}, "rev-vdW-DF2 against r²SCAN+rVV10": {"on_each_member's_sign": {"agree": 2, "disagree": 0}, "on_each_pair's_order": {"agree": 1, "disagree": 0}, "mean_difference": 0.29, "mean_absolute_difference_as_percent_of_the_mean_size": 6.6, "mean_absolute_difference_in_changes_between_members_as_percent_of_their_mean_size": 5.5}, "RPBE against r²SCAN+rVV10": {"on_each_member's_sign": {"agree": 2, "disagree": 0}, "on_each_pair's_order": {"agree": 0, "disagree": 1}, "mean_difference": 2.17, "mean_absolute_difference_as_percent_of_the_mean_size": 49.4, "mean_absolute_difference_in_changes_between_members_as_percent_of_their_mean_size": 163.0}}}]}